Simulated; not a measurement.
{"formula": "Ba3Si23", "space_group": "Pm-3n", "property": "Bader charges", "method": {"name": "r²SCAN, with Bader's analysis of the density", "program": "our DFT code", "known_error": "In our tests on over 100 crystals, our DFT code's and VASP's mean charges of an element differed by 0.01 e in the median, and by about 0.3 e at most, in perchlorates, where our DFT code's match a calculation with all the electrons."}, "notes": ["Sites are numbered by element in the order of the structure's list, and are given only where an element's atoms differ by 0.05 e or more.", "A Bader charge is not an oxidation state: in a salt it's usually smaller, and in an alloy it also counts how the atoms share the space.", "Our own script averages the atoms' charges, and gives any maximum of the density on a bond between two like atoms of a non-metal or metalloid to those atoms.", "Electrons between the atoms, as in an electride, count as an atom's unless the density has a maximum there."], "structure": {"cell": {"a": 10.268}, "sites": [["Ba", "6c", 0.25, 0, 0.5], ["Si", "6d", 0.25, 0.5, 0], ["Si", "16i", 0.1842, 0.1842, 0.1842], ["Si", "24k", 0, 0.1206, 0.304]], "relaxed_in": "r²SCAN", "starting_structure": "a calculated one from the Alexandria database"}, "values": {"mean_charges_e": {"Ba": 1.28, "Si": -0.17}, "charges_of_unlike_sites_e": {"Si1": -0.22, "Si2": -0.04, "Si3": -0.24}, "mean_basin_volumes_Å3": {"Ba": 26.4, "Si": 20.1}}, "ground_state": {"method": "r²SCAN", "program": "our DFT code", "energy_above_hull_meV_per_atom": 54, "magnetic_order": "none"}, "run_times": {"this_property": ["Our DFT code, r²SCAN single point with Bader charges (52 atoms, 5×5×5 k-mesh): 17 s on 16 vCPUs (AMD EPYC)."]}}